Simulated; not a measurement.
{"material": "amorphous Ga₁₄Se₆₄Te₂₂", "family": "infrared chalcogenide glasses", "design": {"base": "Se", "second": "Ga", "second_percent": 14, "third": "Te", "third_percent": 22, "fourth": null, "fourth_percent": 0}, "nominal_atomic_percent": {"Ga": 14.0, "Se": 64.0, "Te": 22.0}, "method": "One cell of this glass. A learned potential (a NEP) made a melt of about 100 atoms at 1400 K. The DFT code then cooled it on r²SCAN+rVV10's own forces, from 1200 to 300 K at 14 K/ps under 0.3 GPa, at Γ, with large-core PAW datasets, a cutoff of 300 eV, a smearing of 0.15 eV, steps of 10 fs and a loose convergence of the electrons. It then relaxed the atoms and the volume at 0 K, with its usual datasets. One cell's values scatter about the glass's. The load was chosen to bring six trial glasses near their measured densities when a learned potential cooled them. So fast a quench leaves more disorder than a real glass has, and the composition may really crystallise or unmix. The DFT code calculated the cells in r²SCAN+rVV10 at Γ, without spin. A cell counts as relaxed if no force is over 0.15 eV/Å. A learned potential proposes how the ions follow a strain or a field, and directions in which it slides are pinned. That can leave one cell's modulus a fifth too high. The moduli are Voigt's averages, an upper bound. Neighbours are counted within 0.4 Å of the sum of their covalent radii but not across four-membered rings, and their means are over the atoms. The mean bond length averages each kind of bond's median. The formation energy is from the elements' crystals, in the same build and at the same cutoff but on their own k-meshes, with no correction. The electrons' responses are plain r²SCAN's. ε∞ and the Born charges are by perturbation theory, on a shifted 2×2×2 mesh. The spectrum is the DFT code's, of independent electrons on a 2×2×2 mesh, with the empty bands raised by HSE06's shift. Tauc's line is fitted where α is 100,000 to 400,000 per cm. The index is at 1550 nm, from that spectrum alone. The index leaves out the defects' absorption, below the Tauc gap or under 0.25 eV in r²SCAN. From that cut up to the foot of the range of Tauc's fit, or to 0.2 eV above the cut if that is higher, ε₂ is capped by a curve of Tauc's form, (1 − cut/E)², which is scaled to meet the spectrum there, so that ε₂ falls to zero with no step. That shape is a choice. The cut, and the share of ε₂ that the cap keeps, are the whole glass's. A nearly gapless cell's index can be a fifth from the others'. In plain r²SCAN this cell's gap is 0.99 eV at Γ, but 0.89 eV on the spectrum's mesh, so a gap at Γ overstates its band gap.", "check_against_measurements": "None of these values has been checked against measurements.", "atoms_in_the_cell": {"Ga": 14, "Se": 64, "Te": 22}, "density_g_per_cm3": 4.761, "youngs_modulus_gpa": null, "mean_coordination": 2.46, "mean_bond_length_angstrom": 2.479, "formation_energy_ev_per_atom": -0.146, "static_dielectric_constant": 13.319, "refractive_index": 2.959, "tauc_gap_ev": 1.264, "bulk_modulus_gpa": null, "shear_modulus_gpa": null, "electronic_dielectric_constant": 8.865, "hse06_gap_between_levels_at_gamma_ev": 1.45, "failures": [], "structure_relaxed_by_dft": {"cubic_cell_side_angstrom": 14.553, "positions_angstrom": {"Ga": [[0.471, 13.029, 7.868], [3.697, 12.245, 7.574], [7.708, 11.105, 13.482], [13.765, 9.457, 14.333], [5.815, 4.897, 8.415], [12.617, 14.395, 10.211], [9.523, 9.928, 10.566], [7.354, 11.833, 4.931], [14.364, 6.025, 12.614], [6.837, 10.486, 8.195], [13.621, 9.563, 7.147], [13.274, 9.339, 11.184], [1.744, 9.44, 8.476], [10.065, 10.058, 6.131]], "Se": [[5.161, 10.179, 1.276], [7.869, 1.003, 11.025], [6.55, 2.64, 7.915], [11.815, 1.323, 2.492], [7.94, 11.769, 11.103], [10.086, 4.713, 7.794], [12.506, 0.974, 12.357], [2.195, 13.595, 6.289], [9.036, 8.049, 11.966], [3.429, 4.439, 8.227], [12.662, 7.715, 12.974], [13.004, 11.817, 7.453], [0.266, 13.624, 0.95], [9.366, 9.388, 13.937], [13.002, 3.04, 1.402], [0.737, 5.434, 4.175], [8.952, 9.235, 8.247], [4.702, 9.976, 6.993], [9.153, 12.82, 3.738], [7.997, 9.424, 4.975], [8.967, 1.697, 12.983], [5.526, 13.765, 8.103], [1.685, 6.54, 11.149], [12.747, 8.19, 3.903], [5.984, 10.513, 10.399], [0.528, 8.394, 1.46], [14.211, 8.313, 9.205], [5.502, 10.124, 13.484], [11.06, 4.646, 11.477], [6.547, 6.119, 10.27], [6.245, 14.444, 14.31], [0.487, 10.451, 12.481], [13.407, 4.298, 11.256], [4.903, 14.221, 3.615], [7.936, 12.944, 0.482], [6.632, 6.505, 6.838], [3.389, 2.613, 0.806], [4.351, 4.246, 4.601], [11.6, 10.962, 10.883], [14.16, 4.398, 7.828], [2.016, 11.708, 9.346], [8.51, 4.936, 2.022], [1.598, 10.291, 2.371], [1.189, 9.161, 6.164], [0.809, 5.237, 0.114], [10.418, 5.924, 0.992], [9.435, 1.152, 9.277], [4.366, 1.67, 11.048], [0.088, 11.106, 3.941], [7.558, 12.615, 7.299], [5.08, 11.925, 4.282], [6.943, 4.466, 11.927], [9.425, 2.701, 5.207], [4.233, 13.406, 0.424], [10.803, 12.236, 5.421], [14.375, 0.578, 8.842], [3.27, 0.666, 9.261], [1.642, 14.245, 12.149], [6.682, 5.853, 13.786], [5.041, 6.409, 5.107], [3.981, 8.614, 8.876], [11.436, 4.076, 14.522], [11.75, 8.266, 6.137], [10.588, 13.663, 9.205]], "Te": [[10.549, 6.37, 9.728], [7.23, 0.89, 3.923], [5.844, 3.019, 2.84], [12.885, 5.744, 3.312], [0.723, 3.446, 5.766], [11.883, 2.012, 4.971], [4.17, 2.167, 7.257], [1.737, 2.271, 2.74], [9.01, 5.12, 4.491], [3.431, 12.466, 12.743], [4.161, 6.002, 14.321], [1.521, 14.143, 3.181], [8.759, 9.136, 2.457], [13.909, 12.969, 12.388], [3.336, 7.925, 12.547], [11.711, 10.929, 0.614], [10.475, 14.297, 13.559], [1.417, 2.964, 13.635], [2.858, 3.818, 11.237], [6.339, 8.011, 1.883], [13.021, 12.616, 2.441], [12.017, 3.042, 8.142]]}}, "notes_on_the_results": {"why_null": "Values of youngs_modulus_gpa, bulk_modulus_gpa and shear_modulus_gpa that aren't known to be sound are left out."}, "run_times": ["melt and quench on a learned NEP in LAMMPS, and an anneal on PET-MAD-S 1.6, of which only 4 hot melts are used here, 6 runs (100 atoms): 1,071 to 1,172 s each on 4 vCPUs (AMD EPYC).", "r²SCAN+rVV10 dynamics in the DFT code, for one of a quench's four stages, 16 runs (100 atoms): 198 to 277 s each on one H100.", "r²SCAN+rVV10 relaxation, 4 runs (100 atoms): 220 to 250 s each on 8 vCPUs (AMD EPYC, Intel Xeon).", "r²SCAN optical spectrum and HSE06 levels in the DFT code, 4 runs (100 atoms): 143 to 202 s each on 16 vCPUs (AMD EPYC, Intel Xeon).", "r²SCAN+rVV10 elastic constants in the DFT code, with the ions' moves proposed by the learned potential PET-MAD-S 1.6, 4 runs (100 atoms): 190 to 393 s each on 16 vCPUs (AMD EPYC, Intel Xeon).", "r²SCAN response to a field in the DFT code, 4 runs (100 atoms): 20 to 25 s each on one H100.", "r²SCAN+rVV10 force constants in the DFT code, along moves proposed by the learned potential PET-MAD-S 1.6, 4 runs (100 atoms): 146 to 312 s each on 16 vCPUs (AMD EPYC, Intel Xeon)."]}